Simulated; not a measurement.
{"material": "amorphous Fe₇₀B₁₈Mo₁₂", "nominal_atomic_percent": {"B": 18.0, "Fe": 70.0, "Mo": 12.0}, "how_its_cells_were_made": "The learned potential PET-OMat-S 1.0 cooled 4 melts of about 100 atoms (starting temperature 2700 to 2900 K) at 74 to 80 K/ps, with its pressure corrected to DFT's, to 45% of their starting temperature, and then to 300 K in a few ps. VASP, in r²SCAN at one k-point, with collinear spin from a ferromagnetic start, then relaxed each glass's atoms and volume at 0 K. So fast a quench leaves more disorder than a real glass has, and the composition may really crystallise or unmix.", "cell": "Number 2 of 4. One cell's values scatter about the glass's.", "atoms_in_the_cell": {"B": 18, "Fe": 70, "Mo": 12}, "structure": {"method": "A learned potential's quench, relaxed in r²SCAN by VASP.", "cubic_cell_side_angstrom": 10.399, "positions_angstrom": {"B": [[2.02, 8.4, 5.28], [6.11, 6.93, 8.42], [3.23, 9.41, 0.48], [7.08, 8.02, 7.35], [1.31, 4.1, 9.8], [3.1, 6.65, 2.16], [8.6, 4.64, 9.18], [7.74, 5.77, 5.1], [7.77, 0.39, 8.86], [4.68, 6.67, 5.65], [0.34, 4.97, 6.83], [3.78, 1.93, 3.33], [0.47, 9.33, 8.15], [2.44, 1.51, 6.12], [6.06, 6.46, 10.02], [1.29, 9.81, 2.47], [5.75, 4.75, 2.62], [0.79, 1.0, 2.99]], "Fe": [[6.46, 6.02, 6.76], [4.19, 9.65, 8.91], [2.33, 9.35, 7.12], [1.94, 3.23, 7.15], [3.25, 8.81, 2.62], [6.11, 0.62, 9.87], [8.03, 1.29, 0.86], [9.27, 7.3, 1.6], [5.6, 1.4, 1.86], [8.41, 1.57, 6.95], [5.73, 5.16, 4.62], [6.48, 10.11, 7.29], [4.32, 0.27, 6.37], [5.87, 2.99, 0.08], [0.02, 9.14, 5.8], [1.49, 2.07, 9.72], [8.79, 9.25, 7.84], [7.45, 5.96, 3.01], [7.65, 5.12, 0.52], [4.02, 2.6, 5.4], [4.94, 8.13, 7.23], [8.76, 7.16, 6.41], [9.67, 0.84, 9.24], [7.35, 3.34, 2.03], [3.91, 1.15, 10.27], [1.5, 8.0, 1.13], [0.07, 5.78, 10.32], [1.82, 5.4, 8.27], [2.74, 0.79, 1.87], [1.73, 10.16, 9.63], [9.45, 4.83, 2.17], [4.04, 8.63, 5.14], [4.97, 5.2, 0.82], [7.6, 1.02, 3.29], [10.21, 3.45, 8.36], [6.36, 8.7, 9.36], [6.45, 3.55, 6.38], [5.64, 2.91, 3.68], [6.25, 4.7, 8.77], [9.57, 9.81, 2.83], [0.22, 0.73, 1.01], [9.6, 2.32, 2.66], [0.95, 8.11, 3.53], [9.77, 1.05, 4.8], [0.79, 6.84, 5.68], [4.23, 6.27, 8.91], [1.16, 5.84, 2.71], [6.75, 7.44, 1.17], [10.18, 8.54, 9.95], [5.49, 2.02, 8.02], [0.22, 7.18, 7.91], [6.42, 1.37, 5.47], [5.1, 7.08, 2.97], [3.01, 6.71, 4.29], [8.16, 9.39, 0.43], [3.76, 2.97, 1.37], [9.05, 7.6, 4.07], [4.17, 7.52, 0.52], [10.27, 3.15, 5.9], [2.87, 7.04, 6.81], [5.24, 9.53, 1.23], [2.2, 7.74, 9.22], [8.06, 9.78, 5.23], [2.01, 4.83, 5.46], [2.52, 5.57, 0.47], [7.75, 2.67, 8.97], [3.11, 1.35, 8.05], [9.53, 3.2, 0.21], [7.22, 8.96, 2.82], [8.53, 4.65, 7.09]], "Mo": [[3.62, 3.7, 9.25], [8.1, 3.37, 4.56], [2.24, 0.09, 4.47], [1.62, 2.74, 4.15], [0.61, 0.95, 7.21], [3.5, 4.52, 3.19], [9.83, 5.19, 4.62], [5.06, 10.37, 3.79], [4.17, 4.72, 6.83], [6.54, 7.81, 5.0], [8.22, 6.85, 9.1], [1.26, 3.49, 1.58]]}}, "density": {"method": "The volume that VASP's r²SCAN gave after the learned potential's quench.", "known_error": "Against 31 measured amorphous metals it was 3% high on average, and its root-mean-square error in a change was 9%.", "g_per_cm3": 7.76}}